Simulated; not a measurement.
{"formula": "Zr3Ta2C5", "space_group": "R-3m", "property": "relaxed structure and formation energy", "method": {"name": "r²SCAN", "program": "dft", "known_error": "On alloys and other crystals with few anions or none in our tests, it missed measured formation enthalpies by 0.05 eV per atom and volumes by 1.5% on average. Its competing phases and elements may have used any of our builds. Put on one zero, their energies agreed within 0.13 meV per atom in nine of ten, but about one magnetic run in fifty ended in another state."}, "notes": ["A learned potential took the relaxation's first steps, and DFT finished it. No distortion of lower symmetry was looked for, except any that an order of spins or orbitals brings, so the crystal may be unstable against one.", "The values with spin–orbit coupling rest on a further run, with no atom moved. All the others leave it out.", "The hull is built from a list of measured and predicted phases of these elements, in the same method. Most of those were relaxed by a learned potential and then loosely by DFT, which in a few left the potential's cell as it was.", "In our tests the cohesive energies of 22 transition metals missed by 0.4 eV per atom on average, and a compound carries its elements' errors in proportion.", "The states at the Fermi level are averaged over about 0.1 eV.", "A label such as Zr1 counts that element's sites, in the structure's order.", "The formation energy is relative to ω-Zr (lower in r²SCAN than its usual form), bcc Ta and graphite.", "Our list of phases has no other structure of this formula, so none was compared."], "structure": {"cell": {"a": 3.25, "c": 39.999}, "sites": [["Zr", "3a", 0, 0, 0], ["Zr", "6c", 0, 0, 0.2008], ["Ta", "6c", 0, 0, 0.3995], ["C", "3b", 0, 0, 0.5], ["C", "6c", 0, 0, 0.0972], ["C", "6c", 0, 0, 0.2984]], "relaxed_in": "r²SCAN", "before_relaxation": {"source": "a calculated one, made by putting other elements into a structure from the Materials Project or the Crystallography Open Database and relaxing it with the learned potential PET-OMat", "space_group": "R-3m", "cell": {"a": 3.253, "c": 40.019}, "sites": [["Zr", "3a", 0, 0, 0], ["Zr", "6c", 0, 0, 0.2008], ["Ta", "6c", 0, 0, 0.3994], ["C", "3b", 0, 0, 0.5], ["C", "6c", 0, 0, 0.0974], ["C", "6c", 0, 0, 0.2985]]}}, "values": {"formation_energy_eV_per_atom": -0.917, "energy_above_hull_meV_per_atom": 6, "cohesive_energy_eV_per_atom": 8.02, "band_gap_eV": 0.0, "states_at_fermi_level_per_eV_per_atom": 0.24, "unenhanced_sommerfeld_coefficient_mJ_per_K2_per_mol_of_atoms": 0.58, "density_g_per_cm3": 9.47, "volume_Å3_per_atom": 12.19, "magnetic_order": "none", "formation_energy_with_spin_orbit_eV_per_atom": -0.914, "band_gap_with_spin_orbit_eV": 0.0, "states_at_fermi_level_with_spin_orbit_per_eV_per_atom": 0.25, "dimensions_of_bonding": 3, "is_polar": false, "nearest_neighbours_Å": {"Ta–C": 2.25, "Zr–C": 2.32}, "neighbours": {"Zr1": "6 C at 2.34 Å, 6 Ta at 3.24 Å and 6 Zr at 3.25 Å [ZrC₆ octahedron]", "Zr2": "6 C (3 at 2.32 and 3 at 2.35 Å), 9 Zr (6 at 3.25 and 3 at 3.31 Å) and 3 Ta at 3.25 Å [ZrC₆ octahedron]", "Ta": "6 C at 2.25 Å, 6 Zr (3 at 3.24 and 3 at 3.25 Å) and 6 Ta at 3.25 Å [TaC₆ octahedron]", "C1": "6 Zr at 2.32 Å", "C2": "3 Ta at 2.25 Å and 3 Zr at 2.35 Å", "C3": "3 Ta at 2.25 Å and 3 Zr at 2.34 Å"}, "lowest_mixture_of_other_formulas": [{"formula": "Zr2TaC3", "space_group": "C2/m", "share_of_atoms": 0.6, "formation_energy_eV_per_atom": -0.94, "structure_is_from": "our own calculations"}, {"formula": "ZrTaC2", "space_group": "R-3m", "share_of_atoms": 0.4, "formation_energy_eV_per_atom": -0.897, "structure_is_from": "the Materials Project"}], "energy_above_that_mixture_meV_per_atom": 6}, "notes_on_the_results": {"notes": ["Through its 6 C, Zr1 shares edges with 6 Zr and 6 Ta, and corners with 6 Ta. Through its 6 C, Zr2 shares edges with 9 Zr and 3 Ta, and corners with 3 Zr (Zr–C–Zr 180°) and 3 Ta. Through its 6 C, Ta shares edges with 6 Zr and 6 Ta, and corners with 6 Zr.", "No lower state came from starting with parallel spins.", "Its electrons could fill whole bands, but these overlap the next by at least 1.92 eV."]}, "run_times": {"relaxation_and_ground_state": ["r²SCAN single point, 5 runs (10 atoms): from 7 s (289 k-points, light settings) to 11 s (675 k-points) on 4 vCPUs (AMD EPYC), summing to 45 s.", "r²SCAN relaxation, 2 runs (10 atoms): 7 s (675 k-points, 3 steps) and 8 s (361 k-points, 6 steps) on 16 vCPUs (AMD EPYC).", "r²SCAN single point with band energies (10 atoms, 361 k-points, bands at 165 k-points): 8 s on 16 vCPUs (AMD EPYC).", "r²SCAN single point with density of states (10 atoms, 196 k-points, 1,568-point k-mesh for the density of states): 7 s on 16 vCPUs (AMD EPYC).", "r²SCAN+SOC single point with density of states (10 atoms, 196 k-points, 1,568-point k-mesh for the density of states): 19 s on 16 vCPUs (AMD EPYC).", "Together these used 16 vCPU-minutes."]}}